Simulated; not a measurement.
{"formula": "RuP", "space_group": "Pnma", "property": "shifts of the vibrations at Γ with pressure", "method": {"name": "harmonic modes at Γ, from force constants by displacements in r²SCAN, in cells with 2% less and more volume, with the shape and atoms relaxed, in the same magnetic order", "program": "The DFT code, with our own scripts for the modes and their slopes", "known_error": "In our only test on a metal, Sb, the slope was nearly twice the measured one, while in 14 insulators without moments, half of 62 measured slopes, all under 10 cm⁻¹ per GPa, were met within 0.4."}, "notes": ["A Grüneisen parameter is −d ln ν/d ln V, and a slope is that times the frequency over the bulk modulus, both at zero pressure and 0 K.", "In our tests, two codes' Grüneisen parameters differed by up to 0.15 for lines above 170 cm⁻¹, and mostly by up to 0.4 for those from 90 to 150, and none under 90 was compared. For a line near 90 cm⁻¹ that pressure softens fast, they were −5.9 and −4.4.", "In our tests on 20 non-magnetic metals in r²SCAN, 1.5 times the k-points along each axis changed the highest line's Grüneisen parameter by 3% or less in 18, and by 10 and 14% in the other two.", "The k-points can move a metal's low modes far: in our tests a denser mesh raised one by half in one metal, and made a large imaginary one real in another."], "caution": "Some of these results are doubtful; see the notes after them.", "values": {"highest_mode_slope_cm-1_per_GPa": 1.2, "highest_mode_gruneisen_parameter": 0.53, "least_gruneisen_parameter_of_modes_from_50_cm-1": null, "modes": [{"frequency_cm-1": 89, "symmetry": "Ag", "allowed_in": "Raman", "gruneisen_parameter": null, "slope_cm-1_per_GPa": null, "kinetic_energy_and_motion": "Ru 100%"}, {"frequency_cm-1": 97, "symmetry": "B3u", "allowed_in": "infrared", "gruneisen_parameter": 2.4, "slope_cm-1_per_GPa": 1.1, "kinetic_energy_and_motion": "Ru 99%"}, {"frequency_cm-1": 101, "symmetry": "Au", "allowed_in": "neither Raman nor infrared", "gruneisen_parameter": 1.9, "slope_cm-1_per_GPa": 1.0, "kinetic_energy_and_motion": "Ru 93%"}, {"frequency_cm-1": 135, "symmetry": "B3g", "allowed_in": "Raman", "gruneisen_parameter": 5.7, "slope_cm-1_per_GPa": 3.8, "kinetic_energy_and_motion": "Ru 86%"}, {"frequency_cm-1": 138, "symmetry": "B1g", "allowed_in": "Raman", "gruneisen_parameter": 1.4, "slope_cm-1_per_GPa": 0.9, "kinetic_energy_and_motion": "Ru 93%"}, {"frequency_cm-1": 196, "symmetry": "B1u", "allowed_in": "infrared", "gruneisen_parameter": 5.98, "slope_cm-1_per_GPa": 5.8, "kinetic_energy_and_motion": "P 85%; stretches Ru–P"}, {"frequency_cm-1": 217, "symmetry": "Ag", "allowed_in": "Raman", "gruneisen_parameter": 3.08, "slope_cm-1_per_GPa": 3.3, "kinetic_energy_and_motion": "Ru 91%"}, {"frequency_cm-1": 240, "symmetry": "B2g", "allowed_in": "Raman", "gruneisen_parameter": 1.46, "slope_cm-1_per_GPa": 1.7, "kinetic_energy_and_motion": "Ru 99%"}, {"frequency_cm-1": 246, "symmetry": "B3u", "allowed_in": "infrared", "gruneisen_parameter": 3.64, "slope_cm-1_per_GPa": 4.4, "kinetic_energy_and_motion": "P 77%, Ru 23%; stretches Ru–P"}, {"frequency_cm-1": 285, "symmetry": "Ag", "allowed_in": "Raman", "gruneisen_parameter": 2.87, "slope_cm-1_per_GPa": 4.0, "kinetic_energy_and_motion": "P 95%"}, {"frequency_cm-1": 290, "symmetry": "B2g", "allowed_in": "Raman", "gruneisen_parameter": 1.69, "slope_cm-1_per_GPa": 2.4, "kinetic_energy_and_motion": "Ru 95%"}, {"frequency_cm-1": 303, "symmetry": "B2u", "allowed_in": "infrared", "gruneisen_parameter": 1.19, "slope_cm-1_per_GPa": 1.8, "kinetic_energy_and_motion": "P 77%, Ru 23%; stretches Ru–P"}, {"frequency_cm-1": 307, "symmetry": "B1u", "allowed_in": "infrared", "gruneisen_parameter": 1.77, "slope_cm-1_per_GPa": 2.7, "kinetic_energy_and_motion": "Ru 94%"}, {"frequency_cm-1": 308, "symmetry": "B1g", "allowed_in": "Raman", "gruneisen_parameter": 1.22, "slope_cm-1_per_GPa": 1.8, "kinetic_energy_and_motion": "P 93%; stretches Ru–P"}, {"frequency_cm-1": 320, "symmetry": "Au", "allowed_in": "neither Raman nor infrared", "gruneisen_parameter": 0.86, "slope_cm-1_per_GPa": 1.4, "kinetic_energy_and_motion": "P 93%"}, {"frequency_cm-1": 332, "symmetry": "B2g", "allowed_in": "Raman", "gruneisen_parameter": 2.07, "slope_cm-1_per_GPa": 3.4, "kinetic_energy_and_motion": "P 99%; stretches Ru–P"}, {"frequency_cm-1": 334, "symmetry": "B3g", "allowed_in": "Raman", "gruneisen_parameter": 0.89, "slope_cm-1_per_GPa": 1.5, "kinetic_energy_and_motion": "P 86%"}, {"frequency_cm-1": 385, "symmetry": "Ag", "allowed_in": "Raman", "gruneisen_parameter": 0.47, "slope_cm-1_per_GPa": 0.9, "kinetic_energy_and_motion": "P 95%; stretches Ru–P"}, {"frequency_cm-1": 393, "symmetry": "B1u", "allowed_in": "infrared", "gruneisen_parameter": 0.6, "slope_cm-1_per_GPa": 1.2, "kinetic_energy_and_motion": "P 86%; stretches Ru–P"}, {"frequency_cm-1": 446, "symmetry": "B2g", "allowed_in": "Raman", "gruneisen_parameter": 0.5, "slope_cm-1_per_GPa": 1.1, "kinetic_energy_and_motion": "P 96%; stretches Ru–P"}, {"frequency_cm-1": 455, "symmetry": "B3u", "allowed_in": "infrared", "gruneisen_parameter": 0.53, "slope_cm-1_per_GPa": 1.2, "kinetic_energy_and_motion": "P 98%; stretches Ru–P"}], "bulk_modulus_GPa": 204, "percent_change_of_axes_for_1_percent_of_volume": {"a": 0.32, "b": 0.42, "c": 0.26}}, "structure": {"cell": {"a": 5.527, "b": 3.187, "c": 6.121}, "sites": [["Ru", "4c", 0.0109, 0.25, 0.2068], ["P", "4c", 0.3101, 0.25, 0.9338]], "relaxed_in": "r²SCAN", "starting_structure": "a calculated one from the Materials Project"}, "ground_state": {"method": "r²SCAN", "program": "dft", "energy_above_hull_meV_per_atom": 0, "magnetic_order": "antiferromagnetic"}, "notes_on_the_results": {"notes": ["The line at 89 cm⁻¹ moves too unevenly on the two sides to have a single slope. Squeezing and stretching give Grüneisen parameters of 2.06 and 0.14. Any other figure for such a line is the mean of the two sides', and counts as no value.", "If it's really a metal, free electrons largely hide the infrared lines.", "A separate calculation of its harmonic spectrum, by frozen waves, found no imaginary mode at its own wavevectors.", "The remaining notes are on the crystal's structure and ground state.", "DFT often gives a metal weak moments that the real one lacks, so this one's may not be real."]}, "run_times": {"this_property": ["r²SCAN relaxation in a fixed cell, 6 runs (8 atoms, 792 k-points, spin-polarised): from 28 s to 48 s (both of those: 5 steps) on 16 vCPUs, summing to 3.7 min.", "r²SCAN finite-difference Γ-point phonons with their ground state, 3 runs (8 atoms, 792 k-points, spin-polarised): 6.1 to 12 min each on 16 vCPUs, summing to 27 min.", "Together these used 8.2 vCPU-hours."]}}